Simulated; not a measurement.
{"material": "amorphous Hf₆₃Zr₃₇ oxide", "nominal_atomic_percent": {"Hf": 21.0, "O": 66.67, "Zr": 12.33}, "how_its_cells_were_made": "The learned potential PET-MAD-S 1.6 cooled 6 melts of about 100 atoms (starting temperature 4200 to 4400 K) at 93 to 98 K/ps, with its pressure corrected to DFT's, to 45% of their starting temperature, and then to 300 K in a few ps. VASP, in r²SCAN+rVV10 without spin, then relaxed each glass's atoms and volume at 0 K. Springs kept the hot anions from pairing. So fast a quench leaves more disorder than a real glass has, and the composition may really crystallise or unmix.", "cell": "Number 6 of 6. One cell's values scatter about the glass's.", "atoms_in_the_cell": {"Hf": 21, "O": 66, "Zr": 12}, "structure": {"method": "A learned potential's quench, last relaxed in r²SCAN+rVV10 by our DFT code.", "cubic_cell_side_angstrom": 10.733, "positions_angstrom": {"Hf": [[7.78, 9.17, 0.22], [6.04, 5.12, 3.46], [1.03, 2.29, 4.97], [5.77, 2.56, 7.14], [5.45, 7.3, 7.95], [3.75, 7.3, 3.5], [10.13, 6.68, 10.58], [4.14, 6.43, 0.47], [10.24, 7.89, 2.77], [2.4, 1.57, 1.13], [3.74, 3.45, 9.81], [5.89, 2.81, 1.36], [1.59, 1.22, 8.31], [10.23, 0.88, 2.27], [10.41, 3.97, 7.62], [9.12, 3.93, 1.23], [10.09, 9.34, 8.53], [5.77, 9.68, 5.71], [7.49, 10.58, 3.07], [1.95, 6.53, 8.53], [8.56, 1.81, 9.48]], "O": [[5.23, 4.57, 0.32], [9.74, 5.69, 6.53], [3.74, 0.98, 2.48], [0.73, 7.82, 1.17], [6.3, 7.74, 6.04], [3.37, 10.57, 10.7], [2.95, 5.31, 9.87], [0.66, 7.92, 9.41], [8.87, 8.03, 9.62], [5.38, 9.32, 7.8], [5.51, 10.6, 3.86], [7.03, 2.75, 5.63], [5.36, 6.56, 2.3], [10.01, 3.18, 5.72], [2.82, 3.56, 1.21], [0.2, 5.43, 9.04], [4.63, 1.92, 0.06], [10.59, 0.8, 4.39], [0.09, 5.07, 0.97], [9.48, 9.76, 3.19], [9.77, 2.16, 0.57], [5.11, 3.3, 3.23], [10.32, 2.07, 8.54], [5.14, 0.79, 6.23], [7.7, 10.11, 5.13], [3.82, 6.32, 7.42], [3.66, 8.57, 1.84], [0.32, 6.19, 3.5], [5.33, 4.05, 8.48], [7.41, 3.06, 10.72], [1.53, 7.93, 6.99], [5.92, 9.93, 10.41], [1.47, 5.28, 6.87], [4.74, 5.87, 4.74], [3.83, 1.97, 8.31], [0.33, 10.49, 6.87], [2.92, 10.39, 7.79], [8.49, 5.43, 10.68], [2.83, 6.06, 2.12], [5.78, 6.8, 9.9], [4.31, 3.22, 5.81], [7.12, 6.13, 7.83], [7.61, 5.33, 4.69], [3.91, 8.87, 5.05], [0.81, 8.8, 4.64], [1.13, 2.23, 2.61], [1.07, 10.64, 1.44], [2.43, 6.55, 4.8], [1.97, 2.29, 9.95], [2.09, 3.93, 4.37], [6.35, 0.98, 1.8], [9.21, 8.54, 6.91], [6.53, 1.34, 8.59], [7.42, 4.02, 2.4], [0.81, 10.43, 9.53], [9.3, 7.66, 4.64], [10.02, 3.8, 3.04], [8.66, 10.62, 1.16], [8.87, 7.6, 1.41], [1.42, 2.71, 6.94], [2.57, 0.9, 5.08], [8.38, 3.67, 8.39], [3.19, 7.79, 9.91], [6.62, 9.08, 1.97], [8.44, 1.64, 3.26], [8.66, 10.52, 9.27]], "Zr": [[0.52, 6.76, 5.48], [8.12, 6.79, 6.1], [3.25, 4.96, 5.84], [9.77, 9.79, 5.3], [4.88, 10.19, 1.5], [4.36, 1.61, 4.4], [6.93, 4.91, 9.52], [2.24, 9.61, 6.05], [1.42, 4.52, 2.43], [1.83, 9.15, 0.05], [8.5, 3.35, 4.41], [4.77, 0.2, 8.98]]}}, "density": {"method": "The volume that VASP's r²SCAN+rVV10 gave after the learned potential's quench.", "known_error": "It was 4% from the measured density (root mean square) in 45 oxide glasses and dense films.", "g_per_cm3": 7.92}, "thermal_conductivity": {"method": "Calculated by the harmonic theory of Allen and Feldman, in r²SCAN+rVV10 without spin, by our plane-wave PAW DFT code. That relaxed the cell's atoms again at its volume, to 0.003 eV/Å, and found its force constants by perturbation theory, at 500 eV and Γ. They were interpolated to 4×4×4 wavevectors, with the long-ranged forces of the Born charges. A mode's diffusivity sums its couplings to the others by the heat flux, and we gave that sum's delta function a Gaussian's standard deviation of 1.1 meV, which is four spacings of the lower half of the modes. The modes have Bose–Einstein statistics, and the structure is frozen at every temperature. Anharmonicity, the long free paths of sound waves, any electrons' heat and a film's interfaces are left out.", "known_error": "It usually reads low, and it failed its check on films. For about 55 bulk oxide glasses at room temperature, it gave a median 0.8 of the measured value, and 0.65 to 1.1 for eight in ten. About a quarter of those were measured as diffusivities, which we multiplied by our own heat capacities. For 19 oxide and nitride films the median was 0.8 too, but that range was 0.5 to 1.6, and it predicted the changes between one laboratory's films no better than assuming none. In–Zn and In–Ga–Zn oxides read 0.45 to 0.75, and no oxide of Hf or Zr could be checked. Other temperatures are nearly unchecked, and the cold values can be much lower still, as Si₃N₄'s was at 100 K.", "at_300_k_w_per_m_k": 0.9, "along_x_y_and_z_at_300_k_w_per_m_k": [0.878, 0.895, 0.925], "by_temperature_w_per_m_k": {"100 K": 0.419, "150 K": 0.597, "200 K": 0.733, "250 K": 0.83, "300 K": 0.9, "400 K": 0.986, "500 K": 1.03, "600 K": 1.06}}, "dielectric_response": {"method": "Perturbation theory in r²SCAN+rVV10 by our DFT code, on a shifted 2×2×2 mesh, with the ions' part from the harmonic modes at Γ. One soft mode can dominate that part in a cell.", "known_error": "These weren't themselves checked against measurements. In 356 oxide cells both constants were a median 2% above those of a method in VASP, whose static constant erred by about 25% against measured oxides. That one was 1.6 to 1.8 times too high for five of nine films with much La or Zr, and only 0.4 to 0.6 of the four highest measured constants, those of Nb₂O₅, SrTa₂O₆, LaLuO₃ and a bismuth borate.", "electronic_dielectric_constant": 4.46, "static_dielectric_constant": 19.9, "mean_born_charges_e": {"Hf": 4.97, "O": -2.54, "Zr": 5.25}}, "run_times": ["r²SCAN+rVV10 relaxation, perturbation theory with a field and Allen–Feldman sums in our DFT code (99 atoms): 726 s on 16 vCPUs (AMD EPYC)."]}